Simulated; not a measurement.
{"material": "VNi₂Ga on InAlAs₂(110)", "family": "metallic compounds on III–V and II–VI semiconductors", "design": {"semiconductor": "InAlAs2", "face": "(110)", "contact": "VNi2Ga"}, "name": "VNi₂Ga on InAlAs₂(110)", "semiconductor": "InAlAs2", "semiconductor_face": "(110)", "contact": "VNi2Ga", "contact_structure": "relaxed from COD 1522462", "contact_space_group": "Fm-3m", "spin": "none, so any magnetic order is left out", "terminating_element": null, "segregated_element": null, "method": "Periodic cells of alternating semiconductor and contact, each with two interfaces and its own orientation of the contact, which takes the strain. The learned potential PET-MAD chose each cell's endings and arrangement. Our DFT code then relaxed all but the semiconductor's middle in r²SCAN (PAW, 480 eV). A barrier joins r²SCAN's Fermi level to the bulk's HSE06 band edges through the electrostatic potential in that middle, with spin–orbit coupling in the valence edge. It and the interface energy are means of the cell's two interfaces. The interface energy is against the bulk semiconductor and the strained contact, whose strain energy is the learned potential's, at the chemical potentials given, which are in the middle of any range that is left free, and against the pure element for any added atoms. That with no reservoir has each cell at the potentials that favour it least, of those that the two crystals allow with the difference between the two mixed elements held as given. A relaxation has settled once its forces are under 0.12 eV/Å and the next step promises under 0.03 eV, or once they are under 0.35 eV/Å and two steps have gained under 0.03 eV.", "check_against_measurements": {"summary": "This method failed its comparison with measurements on such contacts. Against 47 published barriers of cleanly laid contacts on III–V crystals, nearly all pure metals and two on an antimony-covered face, it was 0.30 eV off (root mean square), and 0.19 eV too low on average. The difference between two contacts on one crystal was 0.22 eV off, which is worse than the 0.17 eV of predicting none, though the difference between two semiconductors under one metal did beat that. These compounds, the ordered alloys and interface energies are unchecked. So these values are this method's, and aren't known to be a real contact's.", "properties": {}}, "notes": ["arsenic's chemical potential is against its layers as r²SCAN relaxed them, which lie much further apart than in grey arsenic", "every interface is clean and at 0 K; the search lets the outer 3 to 4 Å of each crystal mix, which for a reactive metal can take up most or all of the contact, as that may be only 11 Å thick", "the search is short and can miss the lowest arrangement, and the barriers have no image lowering or band bending", "the k-mesh is shifted to leave out the zone's centre, so states at a band's very edge aren't sampled; a negative barrier means that the Fermi level lies in the band, and its size is rough", "VASP supplied the band edges' small steps from the k-mesh to the true extrema, and the spin–orbit shift", "the two mixed elements' chemical potentials differ as the energies of formation of InAs and AlAs do, or as nearly as the contact allows", "InAlAs₂ is an ordered crystal, which stands for the alloy with equal parts"], "caution": "Some of these results are doubtful; see the notes after them.", "electron_barrier_eV": 0.39, "hole_barrier_eV": 0.97, "hse06_band_gap_eV": 1.36, "interface_energy_J_per_m2": 0.86, "interface_energy_with_no_reservoir_J_per_m2": 1.18, "values_are": "means over the cells", "cells_without_a_result": 0, "barrier_standard_error_eV": 0.07, "barrier_standard_error_is": "from the 0.14 eV by which such a contact's cells usually scatter", "chemical_potentials_against_the_elements_eV": {"In": -0.37, "Al": -0.85, "As": -0.37, "V": -0.41, "Ni": -0.2, "Ga": -0.41}, "cells": [{"contact_face": "(100)", "contact_strains_percent": [2.8, -3.5], "area_angstrom2": 98.1, "formula": "Al28As53Ga26In24Ni60V24", "electron_barrier_eV": 0.3, "hole_barrier_eV": 1.06, "interface_energy_J_per_m2": 0.89, "rough_electron_barriers_at_the_semiconductors_upper_and_lower_faces_from_the_field_in_its_middle_eV": [0.42, 0.17], "k_mesh": [4, 2, 1], "largest_force_eV_per_angstrom": 0.057, "relaxation_settled": true, "thickest_mixed_layer_angstrom": 0.3, "contact_atoms": 110, "contact_atoms_over_3.6_angstrom_from_the_semiconductors": 65, "structure_from_the_learned_potential": {"lattice_angstrom": [[0.0, 5.901, 0.0], [-16.622, 0.0, 0.0], [4.962, 2.689, 39.846]], "species": ["Ni", "Ni", "Ni", "Ni", "Ni", "Ni", "Ni", "Ni", "Ni", "Ni", "Ni", "Ni", "Ga", "Ga", "V", "V", "V", "V", "V", "V", "Ga", "Ga", "Ga", "Ga", "Ni", "Ni", "Ni", "Ni", "Ni", "Ni", "Ni", "Ni", "Ni", "Ni", "Ni", "Ni", "As", "As", "Al", "Al", "As", "As", "Al", "Al", "As", "As", "As", "In", "As", "As", "In", "In", "In", "Al", "Al", "As", "Al", "Al", "As", "As", "As", "As", "As", "As", "As", "In", "In", "In", "In", "Al", "As", "Al", "As", "Al", "As", "Al", "As", "As", "As", "As", "As", "In", "In", "In", "In", "Al", "As", "Al", "As", "Al", "As", "Al", "As", "As", "As", "As", "As", "In", "In", "In", "In", "Al", "As", "Al", "As", "Al", "As", "Al", "As", "As", "As", "As", "As", "In", "In", "In", "In", "Al", "As", "Al", "Al", "Al", "As", "As", "As", "As", "In", "As", "As", "In", "In", "As", "In", "Al", "As", "Ga", "Al", "Al", "Al", "Ga", "As", "As", "As", "Ni", "Ni", "Ni", "Ni", "Ni", "Ni", "Ni", "Ni", "Ni", "Ni", "Ni", "Ni", "Ga", "Ga", "V", "V", "V", "Ga", "Ga", "V", "Ga", "V", "V", "Ga", "Ni", "Ni", "Ni", "Ni", "Ni", "Ni", "Ni", "Ni", "Ni", "Ni", "Ni", "Ni", "V", "V", "V", "V", "V", "V", "Ga", "Ga", "Ga", "Ga", "Ga", "Ga", "Ni", "Ni", "Ni", "Ni", "Ni", "Ni", "Ni", "Ni", "Ni", "Ni", "Ni", "Ni", "V", "V", "V", "V", "V", "V", "Ga", "Ga", "Ga", "Ga", "Ga", "Ga"], "cartesian_positions_angstrom": [[-7.606, 0.747, -16.136], [-15.974, 3.538, -16.006], [-13.12, 3.547, -16.032], [-4.831, 0.749, -16.098], [-13.115, 0.817, -16.087], [-15.978, 0.822, -16.066], [-4.864, 3.6, -15.862], [-7.581, 3.607, -15.894], [-10.349, 0.752, -16.073], [-2.06, 0.774, -16.025], [-2.058, 3.597, -15.894], [-10.344, 3.631, -15.941], [-14.529, 5.156, -14.779], [-6.233, 2.069, -14.587], [-11.783, 5.149, -14.642], [-0.655, 5.147, -14.615], [-3.411, 2.134, -14.557], [-9.03, 2.134, -14.593], [-14.536, 2.167, -14.598], [-6.224, 5.209, -14.559], [-3.522, 5.188, -14.581], [-8.914, 5.196, -14.6], [-11.726, 2.15, -14.487], [-0.698, 2.145, -14.409], [-15.856, 3.769, -13.328], [-13.176, 3.749, -13.347], [-15.867, 0.565, -13.263], [-13.166, 0.589, -13.288], [-2.079, 3.833, -13.172], [-10.374, 3.836, -13.199], [-2.047, 0.482, -13.072], [-10.406, 0.489, -13.092], [-4.776, 3.498, -13.101], [-7.691, 3.492, -13.104], [-4.689, 0.939, -12.88], [-7.773, 0.946, -12.887], [-6.238, 5.183, -12.061], [-14.523, 2.148, -12.042], [-0.5, 5.1, -11.749], [-11.946, 5.104, -11.763], [-2.96, 2.173, -11.785], [-9.499, 2.183, -11.799], [-3.498, 5.099, -11.622], [-8.962, 5.104, -11.634], [-6.231, 2.235, -11.678], [-0.033, 4.483, -9.39], [-12.417, 4.49, -9.401], [-14.535, 2.934, -9.491], [-8.414, 4.661, -9.244], [-4.044, 4.657, -9.236], [-2.133, 2.904, -9.218], [-10.324, 2.904, -9.223], [-6.232, 3.216, -9.18], [-16.581, 5.842, -7.304], [-12.502, 5.841, -7.306], [-14.541, 1.34, -7.376], [-4.146, 5.965, -7.197], [-8.321, 5.963, -7.2], [-6.233, 1.386, -7.299], [-10.434, 1.282, -7.234], [-2.03, 1.279, -7.232], [-12.467, 4.554, -5.194], [-8.311, 4.554, -5.194], [-4.156, 4.554, -5.194], [0.0, 4.554, -5.194], [-14.545, 2.951, -5.194], [-10.389, 2.951, -5.194], [-6.233, 2.951, -5.194], [-2.078, 2.951, -5.194], [-12.467, 0.0, -3.117], [-14.545, 1.348, -3.117], [-8.311, 0.0, -3.117], [-10.389, 1.348, -3.117], [-4.156, 0.0, -3.117], [-6.233, 1.348, -3.117], [0.0, 0.0, -3.117], [-2.078, 1.348, -3.117], [-12.467, 4.554, -1.039], [-8.311, 4.554, -1.039], [-4.156, 4.554, -1.039], [0.0, 4.554, -1.039], [-14.545, 2.951, -1.039], [-10.389, 2.951, -1.039], [-6.233, 2.951, -1.039], [-2.078, 2.951, -1.039], [-12.467, 0.0, 1.039], [-14.545, 1.348, 1.039], [-8.311, 0.0, 1.039], [-10.389, 1.348, 1.039], [-4.156, 0.0, 1.039], [-6.233, 1.348, 1.039], [0.0, 0.0, 1.039], [-2.078, 1.348, 1.039], [-12.467, 4.554, 3.117], [-8.311, 4.554, 3.117], [-4.156, 4.554, 3.117], [0.0, 4.554, 3.117], [-14.545, 2.951, 3.117], [-10.389, 2.951, 3.117], [-6.233, 2.951, 3.117], [-2.078, 2.951, 3.117], [-12.467, 0.0, 5.194], [-14.545, 1.348, 5.194], [-8.311, 0.0, 5.194], [-10.389, 1.348, 5.194], [-4.156, 0.0, 5.194], [-6.233, 1.348, 5.194], [0.0, 0.0, 5.194], [-2.078, 1.348, 5.194], [-4.198, 4.541, 7.244], [-16.59, 4.543, 7.26], [-12.47, 4.555, 7.287], [-8.302, 4.546, 7.308], [-2.08, 3.013, 7.201], [-10.387, 2.954, 7.277], [-14.529, 2.931, 7.279], [-6.255, 2.917, 7.3], [-4.178, 5.915, 9.27], [-2.102, 1.307, 9.18], [-0.029, 5.925, 9.292], [-12.502, 5.915, 9.35], [-8.28, 5.864, 9.396], [-10.368, 1.272, 9.352], [-14.577, 1.362, 9.409], [-6.251, 1.342, 9.455], [-4.041, 4.472, 11.218], [-1.964, 2.833, 11.237], [-12.45, 4.477, 11.335], [-0.088, 4.696, 11.401], [-10.351, 2.808, 11.438], [-14.678, 3.042, 11.438], [-8.251, 4.581, 11.559], [-6.061, 2.836, 11.641], [-4.044, 4.95, 13.601], [-12.235, 1.906, 13.608], [-1.382, 1.892, 13.606], [-1.026, 4.902, 13.717], [-9.529, 4.915, 13.764], [-12.329, 4.914, 13.754], [-6.846, 4.847, 13.866], [-4.256, 1.907, 13.867], [-9.214, 1.921, 13.898], [-15.158, 1.948, 13.923], [-10.894, 0.572, 15.014], [-10.911, 3.312, 15.076], [-2.685, 3.512, 15.077], [-2.658, 0.363, 15.043], [-5.336, 3.545, 15.23], [-13.539, 0.611, 15.13], [-13.49, 3.26, 15.167], [-5.384, 0.311, 15.206], [-16.649, 0.595, 15.211], [-16.671, 3.278, 15.24], [-8.249, 3.52, 15.34], [-8.194, 0.331, 15.326], [-15.082, 4.898, 16.247], [-6.775, 1.931, 16.542], [-4.035, 1.918, 16.582], [-12.33, 4.908, 16.54], [-1.271, 4.895, 16.518], [-1.369, 1.916, 16.678], [-9.67, 4.914, 16.681], [-15.094, 1.938, 16.59], [-3.994, 4.921, 16.687], [-9.577, 1.916, 16.695], [-6.782, 4.881, 16.698], [-12.27, 1.9, 16.743], [-16.436, 0.353, 17.933], [-16.439, 3.516, 17.865], [-13.776, 3.53, 17.878], [-13.794, 0.33, 17.971], [-8.178, 0.469, 18.055], [-5.403, 0.52, 18.073], [-8.204, 3.401, 17.999], [-5.377, 3.351, 18.006], [-2.615, 0.405, 18.139], [-2.637, 3.465, 18.06], [-10.979, 3.462, 18.11], [-10.988, 0.397, 18.189], [-1.201, 1.969, 19.447], [-15.122, 4.835, 19.529], [-6.802, 1.969, 19.494], [-4.037, 4.862, 19.53], [-12.407, 1.958, 19.472], [-9.556, 4.864, 19.552], [-15.122, 1.976, 19.356], [-12.423, 4.844, 19.529], [-3.984, 1.964, 19.483], [-1.183, 4.838, 19.497], [-9.575, 1.954, 19.5], [-6.788, 4.848, 19.494], [-16.467, 3.315, 21.021], [-13.789, 0.545, 20.87], [-5.392, 3.353, 20.985], [-2.579, 0.482, 20.843], [-11.008, 3.353, 20.952], [-8.161, 0.496, 20.916], [-13.794, 3.309, 21.007], [-11.008, 0.5, 20.884], [-2.584, 3.374, 20.971], [-16.458, 0.541, 20.864], [-8.165, 3.36, 21.005], [-5.415, 0.507, 20.868], [-1.232, 4.934, 22.336], [-15.113, 1.864, 22.452], [-6.761, 4.909, 22.326], [-4.007, 1.878, 22.379], [-12.398, 4.909, 22.318], [-9.587, 1.908, 22.374], [-15.119, 4.937, 22.376], [-12.359, 1.888, 22.43], [-4.0, 4.941, 22.336], [-1.251, 1.854, 22.431], [-9.597, 4.901, 22.319], [-6.783, 1.892, 22.424]]}, "structure_relaxed_in_r2scan": {"lattice_angstrom": [[0.0, 5.901, 0.0], [-16.622, 0.0, 0.0], [4.964, 2.693, 39.736]], "species": ["Ni", "Ni", "Ni", "Ni", "Ni", "Ni", "Ni", "Ni", "Ni", "Ni", "Ni", "Ni", "Ga", "Ga", "V", "V", "V", "V", "V", "V", "Ga", "Ga", "Ga", "Ga", "Ni", "Ni", "Ni", "Ni", "Ni", "Ni", "Ni", "Ni", "Ni", "Ni", "Ni", "Ni", "As", "As", "Al", "Al", "As", "As", "Al", "Al", "As", "As", "As", "In", "As", "As", "In", "In", "In", "Al", "Al", "As", "Al", "Al", "As", "As", "As", "As", "As", "As", "As", "In", "In", "In", "In", "Al", "As", "Al", "As", "Al", "As", "Al", "As", "As", "As", "As", "As", "In", "In", "In", "In", "Al", "As", "Al", "As", "Al", "As", "Al", "As", "As", "As", "As", "As", "In", "In", "In", "In", "Al", "As", "Al", "As", "Al", "As", "Al", "As", "As", "As", "As", "As", "In", "In", "In", "In", "Al", "As", "Al", "Al", "Al", "As", "As", "As", "As", "In", "As", "As", "In", "In", "As", "In", "Al", "As", "Ga", "Al", "Al", "Al", "Ga", "As", "As", "As", "Ni", "Ni", "Ni", "Ni", "Ni", "Ni", "Ni", "Ni", "Ni", "Ni", "Ni", "Ni", "Ga", "Ga", "V", "V", "V", "Ga", "Ga", "V", "Ga", "V", "V", "Ga", "Ni", "Ni", "Ni", "Ni", "Ni", "Ni", "Ni", "Ni", "Ni", "Ni", "Ni", "Ni", "V", "V", "V", "V", "V", "V", "Ga", "Ga", "Ga", "Ga", "Ga", "Ga", "Ni", "Ni", "Ni", "Ni", "Ni", "Ni", "Ni", "Ni", "Ni", "Ni", "Ni", "Ni", "V", "V", "V", "V", "V", "V", "Ga", "Ga", "Ga", "Ga", "Ga", "Ga"], "cartesian_positions_angstrom": [[-7.596, 0.728, -16.103], [-15.99, 3.584, -16.011], [-13.101, 3.577, -15.999], [-4.858, 0.727, -16.073], [-13.064, 0.764, -15.999], [-16.031, 0.758, -16.02], [-4.903, 3.615, -15.849], [-7.562, 3.614, -15.878], [-10.302, 0.728, -15.964], [-2.143, 0.739, -15.972], [-2.166, 3.628, -15.898], [-10.275, 3.642, -15.906], [-14.546, 5.141, -14.72], [-6.238, 2.071, -14.565], [-11.757, 5.109, -14.582], [-0.701, 5.11, -14.584], [-3.477, 2.144, -14.532], [-8.977, 2.146, -14.537], [-14.545, 2.157, -14.634], [-6.232, 5.201, -14.516], [-3.561, 5.181, -14.554], [-8.884, 5.183, -14.554], [-11.703, 2.173, -14.492], [-0.746, 2.17, -14.49], [-15.88, 3.7, -13.34], [-13.204, 3.696, -13.346], [-15.91, 0.63, -13.306], [-13.173, 0.632, -13.313], [-2.121, 3.786, -13.163], [-10.33, 3.789, -13.166], [-2.064, 0.526, -13.103], [-10.39, 0.523, -13.105], [-4.829, 3.532, -13.025], [-7.634, 3.532, -13.011], [-4.76, 0.909, -12.817], [-7.697, 0.909, -12.813], [-6.228, 5.17, -11.888], [-14.538, 2.131, -12.056], [-0.491, 5.106, -11.797], [-11.97, 5.106, -11.803], [-2.988, 2.146, -11.757], [-9.47, 2.146, -11.76], [-3.457, 5.126, -11.616], [-9.002, 5.13, -11.611], [-6.228, 2.226, -11.603], [-0.045, 4.496, -9.416], [-12.414, 4.497, -9.418], [-14.54, 2.931, -9.529], [-8.418, 4.658, -9.217], [-4.04, 4.66, -9.218], [-2.136, 2.898, -9.237], [-10.324, 2.897, -9.24], [-6.228, 3.23, -9.133], [-16.582, 5.84, -7.32], [-12.502, 5.839, -7.321], [-14.542, 1.35, -7.378], [-4.126, 5.97, -7.198], [-8.337, 5.97, -7.198], [-6.231, 1.374, -7.28], [-10.445, 1.294, -7.225], [-2.018, 1.293, -7.224], [-12.467, 4.554, -5.194], [-8.311, 4.554, -5.194], [-4.156, 4.554, -5.194], [0.0, 4.554, -5.194], [-14.545, 2.951, -5.194], [-10.389, 2.951, -5.194], [-6.233, 2.951, -5.194], [-2.078, 2.951, -5.194], [-12.467, 0.0, -3.117], [-14.545, 1.348, -3.117], [-8.311, 0.0, -3.117], [-10.389, 1.348, -3.117], [-4.156, 0.0, -3.117], [-6.233, 1.348, -3.117], [0.0, 0.0, -3.117], [-2.078, 1.348, -3.117], [-12.467, 4.554, -1.039], [-8.311, 4.554, -1.039], [-4.156, 4.554, -1.039], [0.0, 4.554, -1.039], [-14.545, 2.951, -1.039], [-10.389, 2.951, -1.039], [-6.233, 2.951, -1.039], [-2.078, 2.951, -1.039], [-12.467, 0.0, 1.039], [-14.545, 1.348, 1.039], [-8.311, 0.0, 1.039], [-10.389, 1.348, 1.039], [-4.156, 0.0, 1.039], [-6.233, 1.348, 1.039], [0.0, 0.0, 1.039], [-2.078, 1.348, 1.039], [-12.467, 4.554, 3.117], [-8.311, 4.554, 3.117], [-4.156, 4.554, 3.117], [0.0, 4.554, 3.117], [-14.545, 2.951, 3.117], [-10.389, 2.951, 3.117], [-6.233, 2.951, 3.117], [-2.078, 2.951, 3.117], [-12.467, 0.0, 5.194], [-14.545, 1.348, 5.194], [-8.311, 0.0, 5.194], [-10.389, 1.348, 5.194], [-4.156, 0.0, 5.194], [-6.233, 1.348, 5.194], [0.0, 0.0, 5.194], [-2.078, 1.348, 5.194], [-4.197, 4.545, 7.24], [-16.592, 4.534, 7.245], [-12.471, 4.556, 7.271], [-8.288, 4.549, 7.291], [-2.086, 3.004, 7.23], [-10.38, 2.965, 7.286], [-14.528, 2.928, 7.296], [-6.241, 2.902, 7.344], [-4.181, 5.906, 9.297], [-2.092, 1.291, 9.189], [-0.023, 5.903, 9.295], [-12.493, 5.913, 9.345], [-8.269, 5.895, 9.38], [-10.37, 1.28, 9.323], [-14.573, 1.347, 9.4], [-6.235, 1.369, 9.512], [-4.029, 4.433, 11.204], [-1.936, 2.801, 11.266], [-12.456, 4.448, 11.3], [-0.072, 4.683, 11.406], [-10.325, 2.843, 11.395], [-14.676, 3.015, 11.449], [-8.264, 4.613, 11.502], [-6.085, 2.86, 11.781], [-4.073, 4.975, 13.587], [-12.277, 1.865, 13.635], [-1.315, 1.871, 13.652], [-1.012, 4.901, 13.718], [-9.527, 4.928, 13.739], [-12.318, 4.921, 13.713], [-6.859, 4.917, 13.824], [-4.144, 1.827, 13.762], [-9.26, 1.904, 13.808], [-15.142, 1.922, 13.916], [-10.882, 0.566, 15.007], [-10.912, 3.293, 15.01], [-2.694, 3.484, 15.007], [-2.642, 0.34, 15.072], [-5.44, 3.381, 14.967], [-13.594, 0.507, 15.146], [-13.539, 3.337, 15.137], [-5.44, 0.419, 15.173], [-16.568, 0.53, 15.227], [-16.585, 3.326, 15.224], [-8.248, 3.468, 15.262], [-8.197, 0.375, 15.297], [-15.075, 4.864, 16.385], [-6.799, 1.961, 16.538], [-4.078, 1.957, 16.503], [-12.29, 4.875, 16.52], [-1.281, 4.858, 16.478], [-1.376, 1.929, 16.574], [-9.649, 4.884, 16.625], [-15.065, 1.947, 16.562], [-4.085, 4.832, 16.529], [-9.58, 1.92, 16.629], [-6.795, 4.834, 16.567], [-12.267, 1.904, 16.654], [-16.485, 0.443, 17.881], [-16.498, 3.414, 17.863], [-13.672, 3.474, 17.898], [-13.714, 0.368, 17.912], [-8.174, 0.428, 17.968], [-5.422, 0.452, 17.927], [-8.209, 3.421, 17.986], [-5.427, 3.393, 18.026], [-2.697, 0.395, 17.926], [-2.702, 3.448, 17.947], [-10.954, 3.417, 18.057], [-10.96, 0.426, 18.1], [-1.257, 1.942, 19.352], [-15.121, 4.852, 19.371], [-6.803, 1.913, 19.436], [-4.047, 4.875, 19.433], [-12.367, 1.932, 19.445], [-9.567, 4.87, 19.503], [-15.105, 1.959, 19.318], [-12.361, 4.856, 19.49], [-4.022, 1.921, 19.381], [-1.246, 4.858, 19.364], [-9.543, 1.928, 19.472], [-6.812, 4.873, 19.452], [-16.5, 3.361, 20.866], [-13.802, 0.476, 20.792], [-5.4, 3.352, 20.872], [-2.617, 0.473, 20.768], [-10.995, 3.34, 20.934], [-8.16, 0.466, 20.936], [-13.806, 3.364, 20.905], [-10.972, 0.497, 20.897], [-2.614, 3.375, 20.859], [-16.484, 0.49, 20.736], [-8.139, 3.37, 20.95], [-5.415, 0.482, 20.83], [-1.253, 4.915, 22.236], [-15.156, 1.884, 22.3], [-6.737, 4.877, 22.32], [-3.993, 1.894, 22.29], [-12.42, 4.885, 22.303], [-9.569, 1.921, 22.337], [-15.161, 4.925, 22.284], [-12.422, 1.888, 22.338], [-4.002, 4.912, 22.267], [-1.253, 1.862, 22.303], [-9.584, 4.86, 22.303], [-6.742, 1.9, 22.361]]}}, {"contact_face": "(110)", "contact_strains_percent": [2.8, 2.4], "area_angstrom2": 49.0, "formula": "Al10As24Ga15In11Ni29V14", "electron_barrier_eV": 0.51, "hole_barrier_eV": 0.85, "interface_energy_J_per_m2": 0.73, "k_mesh": [4, 4, 1], "largest_force_eV_per_angstrom": 0.043, "relaxation_settled": true, "thickest_mixed_layer_angstrom": 0.5, "contact_atoms": 58, "contact_atoms_over_3.6_angstrom_from_the_semiconductors": 40, "structure_from_the_learned_potential": {"lattice_angstrom": [[4.156, 5.901, 0.0], [-4.156, 5.901, 0.0], [2.08, 2.557, 38.367]], "species": ["V", "V", "Ga", "Ga", "Ni", "Ni", "Ni", "Ni", "Ni", "Ni", "Ni", "Ga", "Ga", "Ni", "V", "V", "As", "As", "Ga", "As", "As", "In", "In", "Al", "Al", "As", "As", "As", "As", "In", "In", "Al", "As", "Al", "As", "As", "As", "In", "In", "Al", "As", "Al", "As", "As", "As", "In", "In", "Al", "As", "Al", "As", "As", "As", "In", "In", "As", "Al", "Al", "As", "In", "Ni", "As", "As", "V", "V", "Ga", "Ni", "Ni", "Ni", "Ni", "Ga", "Ni", "Ni", "Ni", "Ga", "Ga", "V", "V", "Ni", "Ni", "Ni", "V", "V", "Ga", "Ga", "Ni", "Ni", "Ni", "Ni", "V", "V", "Ga", "Ga", "Ni", "Ni", "Ni", "Ni", "V", "V", "Ga", "Ga", "Ni", "Ni"], "cartesian_positions_angstrom": [[-2.083, 4.885, -15.338], [2.076, 4.876, -15.312], [2.071, 7.774, -15.213], [-2.083, 7.888, -15.16], [0.015, 9.167, -15.181], [-0.027, 3.265, -15.16], [0.018, 0.59, -15.135], [-0.03, 6.49, -15.134], [-2.077, 3.537, -13.438], [-2.08, 6.186, -13.404], [2.078, 6.151, -13.313], [0.045, 10.757, -13.314], [-0.046, 4.864, -13.302], [2.074, 3.647, -13.207], [0.012, 1.945, -13.108], [-0.024, 7.849, -13.114], [2.062, 7.86, -11.685], [-2.086, 7.773, -11.664], [2.104, 5.126, -11.159], [0.192, 4.653, -9.424], [-0.175, 10.544, -9.414], [-2.066, 3.242, -9.369], [-2.078, 8.715, -9.102], [0.1, 5.885, -7.291], [-0.097, 11.789, -7.288], [2.08, 7.376, -7.354], [-2.076, 7.066, -7.17], [0.0, 10.455, -5.194], [0.0, 4.554, -5.194], [2.078, 2.951, -5.194], [2.078, 8.852, -5.194], [4.156, 5.901, -3.117], [-2.078, 7.249, -3.117], [0.0, 5.901, -3.117], [2.078, 7.249, -3.117], [0.0, 10.455, -1.039], [0.0, 4.554, -1.039], [2.078, 2.951, -1.039], [2.078, 8.852, -1.039], [4.156, 5.901, 1.039], [-2.078, 7.249, 1.039], [0.0, 5.901, 1.039], [2.078, 7.249, 1.039], [0.0, 10.455, 3.117], [0.0, 4.554, 3.117], [2.078, 2.951, 3.117], [2.078, 8.852, 3.117], [4.156, 5.901, 5.194], [-2.078, 7.249, 5.194], [0.0, 5.901, 5.194], [2.078, 7.249, 5.194], [-0.009, 4.546, 7.27], [0.008, 10.448, 7.272], [-2.079, 8.896, 7.196], [2.076, 8.792, 7.37], [-2.082, 7.116, 9.152], [0.101, 5.93, 9.301], [-0.108, 11.83, 9.304], [2.075, 7.405, 9.634], [-2.085, 8.667, 11.138], [2.076, 9.015, 11.406], [-0.136, 4.604, 11.45], [0.13, 10.505, 11.452], [2.077, 4.515, 13.146], [-2.08, 4.541, 13.202], [2.08, 7.425, 13.211], [0.012, 2.867, 13.237], [-0.009, 8.76, 13.233], [0.047, 6.024, 13.337], [-0.041, 11.925, 13.34], [-2.076, 7.325, 13.466], [2.079, 8.994, 15.196], [2.08, 5.862, 15.16], [-2.088, 9.043, 15.226], [-0.003, 10.344, 15.201], [-0.005, 4.46, 15.207], [0.014, 7.449, 15.238], [-0.019, 1.549, 15.238], [-2.087, 5.809, 15.35], [0.009, 2.997, 17.201], [-0.006, 8.894, 17.212], [2.075, 4.505, 17.252], [-2.08, 4.449, 17.292], [2.077, 7.41, 17.138], [-2.079, 7.452, 17.164], [-0.026, 5.973, 17.19], [0.022, 11.855, 17.173], [2.067, 6.034, 19.205], [-2.068, 6.033, 19.206], [-0.002, 1.515, 19.191], [-0.003, 7.437, 19.22], [-0.0, 4.479, 19.15], [-0.003, 10.389, 19.156], [2.084, 8.799, 19.197], [-2.086, 8.846, 19.195], [0.004, 3.026, 21.118], [0.001, 8.993, 21.162], [2.077, 4.482, 21.125], [-2.079, 4.469, 21.113], [2.075, 7.431, 21.255], [-2.074, 7.443, 21.244], [-0.006, 5.885, 21.141], [0.009, 11.816, 21.148]]}, "structure_relaxed_in_r2scan": {"lattice_angstrom": [[4.156, 5.901, 0.0], [-4.156, 5.901, 0.0], [2.042, 2.568, 38.363]], "species": ["V", "V", "Ga", "Ga", "Ni", "Ni", "Ni", "Ni", "Ni", "Ni", "Ni", "Ga", "Ga", "Ni", "V", "V", "As", "As", "Ga", "As", "As", "In", "In", "Al", "Al", "As", "As", "As", "As", "In", "In", "Al", "As", "Al", "As", "As", "As", "In", "In", "Al", "As", "Al", "As", "As", "As", "In", "In", "Al", "As", "Al", "As", "As", "As", "In", "In", "As", "Al", "Al", "As", "In", "Ni", "As", "As", "V", "V", "Ga", "Ni", "Ni", "Ni", "Ni", "Ga", "Ni", "Ni", "Ni", "Ga", "Ga", "V", "V", "Ni", "Ni", "Ni", "V", "V", "Ga", "Ga", "Ni", "Ni", "Ni", "Ni", "V", "V", "Ga", "Ga", "Ni", "Ni", "Ni", "Ni", "V", "V", "Ga", "Ga", "Ni", "Ni"], "cartesian_positions_angstrom": [[-2.063, 4.895, -15.299], [2.09, 4.884, -15.251], [2.082, 7.775, -15.244], [-2.074, 7.901, -15.171], [0.027, 9.196, -15.184], [-0.022, 3.294, -15.145], [0.03, 0.57, -15.121], [-0.033, 6.48, -15.119], [-2.077, 3.503, -13.444], [-2.078, 6.211, -13.387], [2.079, 6.189, -13.306], [0.053, 10.761, -13.298], [-0.052, 4.872, -13.287], [2.072, 3.638, -13.169], [0.036, 1.963, -13.105], [-0.036, 7.877, -13.109], [2.078, 7.868, -11.671], [-2.075, 7.768, -11.627], [2.079, 5.13, -11.176], [0.189, 4.64, -9.408], [-0.191, 10.541, -9.408], [-2.078, 3.243, -9.388], [-2.078, 8.694, -9.096], [0.104, 5.888, -7.289], [-0.106, 11.789, -7.289], [2.077, 7.387, -7.35], [-2.079, 7.059, -7.145], [0.0, 10.455, -5.194], [0.0, 4.554, -5.194], [2.078, 2.951, -5.194], [2.078, 8.852, -5.194], [4.156, 5.901, -3.117], [-2.078, 7.249, -3.117], [0.0, 5.901, -3.117], [2.078, 7.249, -3.117], [0.0, 10.455, -1.039], [0.0, 4.554, -1.039], [2.078, 2.951, -1.039], [2.078, 8.852, -1.039], [4.156, 5.901, 1.039], [-2.078, 7.249, 1.039], [0.0, 5.901, 1.039], [2.078, 7.249, 1.039], [0.0, 10.455, 3.117], [0.0, 4.554, 3.117], [2.078, 2.951, 3.117], [2.078, 8.852, 3.117], [4.156, 5.901, 5.194], [-2.078, 7.249, 5.194], [0.0, 5.901, 5.194], [2.078, 7.249, 5.194], [-0.016, 4.546, 7.268], [0.018, 10.446, 7.267], [-2.077, 8.904, 7.194], [2.079, 8.773, 7.378], [-2.077, 7.122, 9.137], [0.104, 5.932, 9.317], [-0.1, 11.831, 9.317], [2.08, 7.392, 9.627], [-2.08, 8.713, 11.091], [2.081, 9.044, 11.377], [-0.134, 4.622, 11.461], [0.137, 10.522, 11.463], [2.082, 4.529, 13.117], [-2.077, 4.521, 13.207], [2.084, 7.428, 13.173], [0.007, 2.892, 13.261], [-0.001, 8.779, 13.25], [0.015, 6.039, 13.354], [-0.003, 11.935, 13.36], [-2.076, 7.372, 13.417], [2.087, 8.954, 15.178], [2.088, 5.893, 15.125], [-2.096, 9.058, 15.162], [0.002, 10.354, 15.195], [-0.012, 4.491, 15.203], [0.022, 7.47, 15.228], [-0.027, 1.571, 15.229], [-2.095, 5.893, 15.292], [-0.035, 3.044, 17.204], [-0.008, 8.931, 17.231], [2.064, 4.52, 17.197], [-2.09, 4.481, 17.232], [2.061, 7.414, 17.158], [-2.096, 7.496, 17.165], [-0.053, 5.986, 17.22], [0.006, 11.853, 17.185], [2.058, 5.992, 19.196], [-2.068, 6.02, 19.18], [0.001, 1.536, 19.155], [-0.008, 7.455, 19.203], [-0.012, 4.487, 19.167], [0.003, 10.422, 19.173], [2.074, 8.859, 19.18], [-2.077, 8.931, 19.187], [0.015, 2.984, 21.111], [0.007, 8.998, 21.15], [2.076, 4.507, 21.159], [-2.074, 4.486, 21.138], [2.07, 7.448, 21.229], [-2.063, 7.469, 21.212], [-0.005, 5.934, 21.12], [0.033, 11.888, 21.146]]}}, {"contact_face": "(100)", "contact_strains_percent": [2.4, -3.1], "area_angstrom2": 98.1, "formula": "Al23As51Ga24In24Ni59V24", "electron_barrier_eV": 0.32, "hole_barrier_eV": 1.04, "interface_energy_J_per_m2": 0.84, "k_mesh": [4, 2, 1], "largest_force_eV_per_angstrom": 0.056, "relaxation_settled": true, "thickest_mixed_layer_angstrom": 0.0, "contact_atoms": 107, "contact_atoms_over_3.6_angstrom_from_the_semiconductors": 63, "structure_from_the_learned_potential": {"lattice_angstrom": [[8.311, 0.0, 0.0], [0.0, 11.803, 0.0], [0.067, 3.588, 37.81]], "species": ["Ni", "Ni", "Ni", "Ni", "Ni", "Ni", "Ni", "Ni", "Ni", "Ni", "Ni", "Ni", "Ga", "Ga", "V", "V", "Ga", "Ga", "Ga", "V", "V", "V", "V", "Ga", "Ni", "Ni", "Ni", "Ni", "Ni", "Ni", "Ni", "Ni", "Ni", "Ni", "Ni", "Al", "As", "As", "As", "As", "Al", "Al", "As", "As", "As", "In", "In", "As", "As", "In", "In", "Al", "Al", "Al", "Al", "As", "As", "As", "As", "As", "As", "As", "As", "In", "In", "In", "In", "Al", "As", "Al", "As", "Al", "As", "Al", "As", "As", "As", "As", "As", "In", "In", "In", "In", "Al", "As", "Al", "As", "Al", "As", "Al", "As", "As", "As", "As", "As", "In", "In", "In", "In", "Al", "As", "Al", "As", "Al", "As", "Al", "As", "As", "As", "In", "As", "In", "As", "In", "In", "Al", "As", "Al", "As", "Al", "As", "Al", "As", "As", "In", "In", "In", "As", "As", "As", "In", "As", "Ni", "As", "Ni", "Ni", "Ni", "Ni", "Ni", "Ni", "Ni", "Ni", "Ni", "Ni", "Ni", "V", "Ga", "Ga", "Ga", "V", "Ga", "V", "Ga", "V", "V", "V", "Ga", "Ni", "Ni", "Ni", "Ni", "Ni", "Ni", "Ni", "Ni", "Ni", "Ni", "Ni", "Ni", "Ga", "Ga", "Ga", "Ga", "Ga", "Ga", "V", "V", "V", "V", "V", "V", "Ni", "Ni", "Ni", "Ni", "Ni", "Ni", "Ni", "Ni", "Ni", "Ni", "Ni", "Ni", "Ga", "Ga", "Ga", "Ga", "Ga", "Ga", "V", "V", "V", "V", "V", "V"], "cartesian_positions_angstrom": [[0.005, 11.052, -15.873], [6.166, 8.923, -15.878], [2.058, 8.933, -15.888], [6.283, 1.121, -15.827], [2.008, 1.102, -15.841], [4.068, 6.995, -15.754], [4.139, 10.924, -15.814], [4.191, 3.137, -15.773], [8.214, 7.059, -15.83], [6.304, 5.017, -15.623], [2.16, 5.031, -15.595], [8.316, 3.076, -15.606], [4.15, 1.12, -14.388], [0.06, 5.174, -14.333], [6.248, 10.946, -14.412], [2.031, 10.94, -14.403], [4.104, 8.959, -14.38], [8.268, 9.063, -14.413], [4.235, 5.072, -14.308], [6.179, 7.109, -14.301], [2.106, 2.934, -14.305], [1.998, 7.118, -14.298], [6.246, 2.94, -14.293], [8.313, 1.053, -14.147], [4.154, 10.908, -13.096], [6.242, 9.151, -12.987], [1.968, 9.151, -12.975], [0.037, 3.268, -12.948], [4.186, 3.148, -12.902], [8.177, 7.155, -12.888], [4.026, 7.047, -12.909], [6.337, 5.0, -12.861], [2.194, 4.979, -12.871], [6.105, 0.664, -12.701], [2.207, 0.651, -12.692], [8.288, 10.848, -12.33], [6.321, 2.839, -11.765], [2.044, 2.83, -11.768], [1.975, 7.103, -11.619], [6.105, 7.113, -11.619], [4.226, 5.136, -11.437], [0.069, 5.21, -11.44], [4.16, 0.349, -11.215], [-0.003, 10.475, -9.681], [4.158, 10.353, -9.427], [2.027, 8.83, -9.486], [6.283, 8.824, -9.483], [0.006, 4.603, -9.094], [4.162, 4.591, -9.088], [2.082, 3.038, -9.105], [6.244, 3.038, -9.101], [-0.004, 11.676, -7.392], [4.151, 11.68, -7.317], [4.16, 6.031, -7.158], [0.007, 6.021, -7.156], [2.077, 7.331, -7.311], [6.245, 7.328, -7.308], [6.236, 1.225, -7.278], [2.071, 1.227, -7.279], [8.311, 10.455, -5.194], [8.311, 4.554, -5.194], [4.156, 10.455, -5.194], [4.156, 4.554, -5.194], [6.233, 8.852, -5.194], [6.233, 2.951, -5.194], [2.078, 8.852, -5.194], [2.078, 2.951, -5.194], [8.311, 0.0, -3.117], [6.233, 7.249, -3.117], [8.311, 5.901, -3.117], [6.233, 1.348, -3.117], [4.156, 0.0, -3.117], [2.078, 7.249, -3.117], [4.156, 5.901, -3.117], [2.078, 1.348, -3.117], [8.311, 10.455, -1.039], [8.311, 4.554, -1.039], [4.156, 10.455, -1.039], [4.156, 4.554, -1.039], [6.233, 8.852, -1.039], [6.233, 2.951, -1.039], [2.078, 8.852, -1.039], [2.078, 2.951, -1.039], [8.311, 0.0, 1.039], [6.233, 7.249, 1.039], [8.311, 5.901, 1.039], [6.233, 1.348, 1.039], [4.156, 0.0, 1.039], [2.078, 7.249, 1.039], [4.156, 5.901, 1.039], [2.078, 1.348, 1.039], [8.311, 10.455, 3.117], [8.311, 4.554, 3.117], [4.156, 10.455, 3.117], [4.156, 4.554, 3.117], [6.233, 8.852, 3.117], [6.233, 2.951, 3.117], [2.078, 8.852, 3.117], [2.078, 2.951, 3.117], [8.311, 0.0, 5.194], [6.233, 7.249, 5.194], [8.311, 5.901, 5.194], [6.233, 1.348, 5.194], [4.156, 0.0, 5.194], [2.078, 7.249, 5.194], [4.156, 5.901, 5.194], [2.078, 1.348, 5.194], [8.312, 10.424, 7.243], [-0.007, 4.51, 7.212], [6.181, 3.051, 7.132], [4.121, 4.605, 7.31], [2.09, 2.991, 7.185], [4.174, 10.473, 7.409], [2.098, 8.849, 7.29], [6.228, 8.812, 7.35], [8.254, 11.859, 9.238], [6.264, 1.51, 9.2], [8.297, 5.741, 9.306], [2.042, 1.402, 9.237], [4.188, 12.012, 9.406], [2.03, 7.108, 9.299], [4.159, 5.844, 9.461], [6.262, 7.11, 9.449], [7.733, 10.239, 11.059], [6.298, 2.749, 11.46], [1.204, 8.274, 11.458], [2.146, 2.702, 11.473], [0.123, 4.872, 11.784], [4.194, 4.841, 11.85], [4.293, 0.38, 12.047], [6.479, 7.63, 12.064], [3.967, 8.752, 12.219], [5.886, 10.21, 12.356], [0.189, 0.723, 12.273], [4.229, 2.661, 13.099], [6.329, 4.774, 13.13], [2.127, 4.679, 13.172], [8.293, 2.924, 13.222], [-0.042, 10.49, 13.419], [0.178, 6.675, 13.335], [6.308, 0.823, 13.376], [4.329, 6.634, 13.405], [2.287, 0.762, 13.406], [3.946, 10.603, 13.718], [2.121, 8.655, 13.716], [4.235, 4.609, 14.688], [2.135, 2.788, 14.716], [6.19, 10.545, 14.754], [6.282, 2.817, 14.736], [0.063, 4.717, 14.763], [2.188, 6.546, 14.768], [0.001, 8.571, 14.778], [6.357, 6.596, 14.82], [4.24, 0.877, 14.808], [0.06, 0.844, 14.809], [4.294, 8.56, 14.845], [1.922, 10.675, 14.914], [6.316, 0.768, 16.127], [0.073, 2.773, 16.219], [4.24, 6.536, 16.166], [4.078, 10.605, 16.238], [2.17, 0.878, 16.235], [4.184, 2.786, 16.298], [2.18, 8.589, 16.226], [8.16, 10.627, 16.179], [0.133, 6.655, 16.265], [6.343, 8.609, 16.259], [2.16, 4.653, 16.278], [6.249, 4.657, 16.315], [4.243, 8.572, 17.635], [4.204, 4.714, 17.754], [4.221, 0.767, 17.676], [0.093, 8.68, 17.651], [0.057, 4.701, 17.698], [0.044, 0.772, 17.674], [6.304, 6.639, 17.696], [6.296, 2.69, 17.688], [6.227, 10.634, 17.684], [2.172, 6.634, 17.681], [2.122, 2.74, 17.735], [2.053, 10.625, 17.683], [6.327, 8.622, 19.04], [6.28, 4.692, 19.144], [6.292, 0.737, 19.169], [2.184, 8.612, 19.037], [2.128, 4.745, 19.184], [2.12, 0.713, 19.143], [0.1, 6.721, 19.082], [0.04, 2.767, 19.17], [-0.023, 10.601, 19.183], [4.225, 6.691, 19.214], [4.24, 2.721, 19.149], [4.109, 10.559, 19.061], [2.131, 6.737, 20.638], [2.152, 2.722, 20.538], [2.081, 10.504, 20.59], [6.336, 6.718, 20.602], [6.278, 2.729, 20.568], [6.211, 10.508, 20.584], [4.212, 4.71, 20.598], [4.185, 0.714, 20.54], [4.218, 8.652, 20.579], [0.054, 4.79, 20.563], [0.034, 0.792, 20.557], [0.068, 8.597, 20.596]]}, "structure_relaxed_in_r2scan": {"lattice_angstrom": [[8.311, 0.0, 0.0], [0.0, 11.803, 0.0], [0.09, 3.589, 37.802]], "species": ["Ni", "Ni", "Ni", "Ni", "Ni", "Ni", "Ni", "Ni", "Ni", "Ni", "Ni", "Ni", "Ga", "Ga", "V", "V", "Ga", "Ga", "Ga", "V", "V", "V", "V", "Ga", "Ni", "Ni", "Ni", "Ni", "Ni", "Ni", "Ni", "Ni", "Ni", "Ni", "Ni", "Al", "As", "As", "As", "As", "Al", "Al", "As", "As", "As", "In", "In", "As", "As", "In", "In", "Al", "Al", "Al", "Al", "As", "As", "As", "As", "As", "As", "As", "As", "In", "In", "In", "In", "Al", "As", "Al", "As", "Al", "As", "Al", "As", "As", "As", "As", "As", "In", "In", "In", "In", "Al", "As", "Al", "As", "Al", "As", "Al", "As", "As", "As", "As", "As", "In", "In", "In", "In", "Al", "As", "Al", "As", "Al", "As", "Al", "As", "As", "As", "In", "As", "In", "As", "In", "In", "Al", "As", "Al", "As", "Al", "As", "Al", "As", "As", "In", "In", "In", "As", "As", "As", "In", "As", "Ni", "As", "Ni", "Ni", "Ni", "Ni", "Ni", "Ni", "Ni", "Ni", "Ni", "Ni", "Ni", "V", "Ga", "Ga", "Ga", "V", "Ga", "V", "Ga", "V", "V", "V", "Ga", "Ni", "Ni", "Ni", "Ni", "Ni", "Ni", "Ni", "Ni", "Ni", "Ni", "Ni", "Ni", "Ga", "Ga", "Ga", "Ga", "Ga", "Ga", "V", "V", "V", "V", "V", "V", "Ni", "Ni", "Ni", "Ni", "Ni", "Ni", "Ni", "Ni", "Ni", "Ni", "Ni", "Ni", "Ga", "Ga", "Ga", "Ga", "Ga", "Ga", "V", "V", "V", "V", "V", "V"], "cartesian_positions_angstrom": [[0.057, 11.028, -15.858], [6.156, 8.91, -15.855], [2.026, 8.902, -15.871], [6.059, 1.149, -15.902], [1.872, 1.143, -15.866], [3.971, 7.02, -15.74], [4.235, 10.914, -15.822], [4.206, 3.16, -15.706], [8.122, 7.061, -15.77], [6.379, 4.984, -15.585], [2.235, 5.006, -15.589], [8.303, 3.055, -15.584], [4.075, 1.118, -14.407], [0.118, 5.136, -14.323], [6.27, 10.988, -14.438], [2.057, 10.964, -14.422], [4.085, 8.966, -14.386], [8.263, 9.074, -14.405], [4.275, 5.114, -14.301], [6.147, 7.074, -14.312], [2.078, 2.952, -14.304], [1.98, 7.084, -14.301], [6.247, 2.925, -14.288], [8.28, 1.026, -14.159], [4.183, 10.926, -13.134], [6.224, 9.126, -13.063], [1.964, 9.13, -13.027], [0.026, 3.205, -12.918], [4.171, 3.149, -12.941], [8.151, 7.138, -12.9], [3.998, 7.089, -12.868], [6.365, 5.007, -12.842], [2.224, 4.996, -12.84], [6.158, 0.64, -12.693], [2.212, 0.646, -12.693], [8.324, 10.871, -12.353], [6.267, 2.846, -11.762], [2.062, 2.835, -11.766], [1.929, 7.125, -11.623], [6.095, 7.138, -11.631], [4.269, 5.138, -11.464], [0.099, 5.197, -11.465], [4.175, 0.31, -11.232], [0.004, 10.493, -9.672], [4.168, 10.336, -9.419], [2.024, 8.826, -9.502], [6.308, 8.815, -9.497], [0.011, 4.603, -9.103], [4.168, 4.61, -9.093], [2.097, 3.052, -9.124], [6.241, 3.052, -9.116], [0.002, 11.68, -7.402], [4.158, 11.689, -7.331], [4.166, 6.038, -7.166], [0.013, 6.019, -7.166], [2.08, 7.339, -7.303], [6.253, 7.333, -7.298], [6.241, 1.242, -7.277], [2.077, 1.243, -7.281], [8.311, 10.455, -5.194], [8.311, 4.554, -5.194], [4.156, 10.455, -5.194], [4.156, 4.554, -5.194], [6.233, 8.852, -5.194], [6.233, 2.951, -5.194], [2.078, 8.852, -5.194], [2.078, 2.951, -5.194], [8.311, 0.0, -3.117], [6.233, 7.249, -3.117], [8.311, 5.901, -3.117], [6.233, 1.348, -3.117], [4.156, 0.0, -3.117], [2.078, 7.249, -3.117], [4.156, 5.901, -3.117], [2.078, 1.348, -3.117], [8.311, 10.455, -1.039], [8.311, 4.554, -1.039], [4.156, 10.455, -1.039], [4.156, 4.554, -1.039], [6.233, 8.852, -1.039], [6.233, 2.951, -1.039], [2.078, 8.852, -1.039], [2.078, 2.951, -1.039], [8.311, 0.0, 1.039], [6.233, 7.249, 1.039], [8.311, 5.901, 1.039], [6.233, 1.348, 1.039], [4.156, 0.0, 1.039], [2.078, 7.249, 1.039], [4.156, 5.901, 1.039], [2.078, 1.348, 1.039], [8.311, 10.455, 3.117], [8.311, 4.554, 3.117], [4.156, 10.455, 3.117], [4.156, 4.554, 3.117], [6.233, 8.852, 3.117], [6.233, 2.951, 3.117], [2.078, 8.852, 3.117], [2.078, 2.951, 3.117], [8.311, 0.0, 5.194], [6.233, 7.249, 5.194], [8.311, 5.901, 5.194], [6.233, 1.348, 5.194], [4.156, 0.0, 5.194], [2.078, 7.249, 5.194], [4.156, 5.901, 5.194], [2.078, 1.348, 5.194], [8.307, 10.425, 7.233], [-0.002, 4.514, 7.216], [6.179, 3.057, 7.139], [4.118, 4.613, 7.306], [2.094, 2.99, 7.193], [4.176, 10.478, 7.416], [2.098, 8.844, 7.317], [6.227, 8.804, 7.38], [8.253, 11.864, 9.26], [6.267, 1.505, 9.188], [8.297, 5.74, 9.336], [2.046, 1.39, 9.231], [4.198, 12.018, 9.456], [2.027, 7.11, 9.324], [4.149, 5.837, 9.494], [6.256, 7.094, 9.451], [7.719, 10.188, 10.969], [6.277, 2.772, 11.443], [1.183, 8.299, 11.494], [2.131, 2.718, 11.47], [0.102, 4.874, 11.788], [4.18, 4.856, 11.86], [4.306, 0.421, 12.078], [6.48, 7.655, 12.095], [3.996, 8.8, 12.2], [5.918, 10.256, 12.323], [0.211, 0.712, 12.23], [4.221, 2.684, 13.033], [6.311, 4.772, 13.156], [2.095, 4.702, 13.164], [8.258, 2.884, 13.144], [-0.009, 10.494, 13.392], [0.176, 6.691, 13.372], [6.379, 0.832, 13.346], [4.327, 6.683, 13.418], [2.271, 0.752, 13.429], [4.011, 10.607, 13.74], [2.18, 8.614, 13.716], [4.208, 4.614, 14.645], [2.147, 2.802, 14.673], [6.217, 10.549, 14.738], [6.284, 2.817, 14.718], [0.041, 4.687, 14.726], [2.203, 6.536, 14.784], [0.052, 8.59, 14.765], [6.373, 6.604, 14.83], [4.284, 0.885, 14.79], [0.103, 0.826, 14.793], [4.322, 8.576, 14.865], [1.936, 10.643, 14.897], [6.372, 0.796, 16.096], [0.109, 2.751, 16.185], [4.257, 6.515, 16.16], [4.033, 10.642, 16.254], [2.246, 0.893, 16.157], [4.193, 2.818, 16.278], [2.232, 8.578, 16.226], [8.14, 10.632, 16.176], [0.178, 6.619, 16.231], [6.409, 8.607, 16.252], [2.056, 4.637, 16.265], [6.096, 4.649, 16.281], [4.297, 8.592, 17.613], [4.103, 4.696, 17.775], [4.25, 0.805, 17.668], [0.141, 8.67, 17.63], [-0.059, 4.673, 17.673], [0.065, 0.778, 17.663], [6.316, 6.637, 17.668], [6.303, 2.702, 17.682], [6.21, 10.643, 17.646], [2.185, 6.628, 17.677], [2.14, 2.727, 17.722], [2.027, 10.641, 17.648], [6.392, 8.63, 19.009], [6.148, 4.718, 19.158], [6.316, 0.724, 19.179], [2.248, 8.619, 18.997], [1.951, 4.731, 19.168], [2.119, 0.716, 19.152], [0.132, 6.709, 19.033], [0.128, 2.747, 19.167], [-0.129, 10.589, 19.16], [4.292, 6.707, 19.167], [4.313, 2.711, 19.196], [4.029, 10.585, 19.017], [2.155, 6.75, 20.605], [2.212, 2.719, 20.555], [2.024, 10.487, 20.577], [6.35, 6.753, 20.583], [6.362, 2.723, 20.553], [6.162, 10.489, 20.591], [4.116, 4.74, 20.591], [4.185, 0.696, 20.547], [4.225, 8.655, 20.58], [-0.025, 4.781, 20.577], [0.044, 0.762, 20.559], [0.084, 8.593, 20.598]]}}, {"contact_face": "(110)", "contact_strains_percent": [2.8, 2.4], "area_angstrom2": 73.6, "formula": "Al18As39Ga21In21Ni43V19", "electron_barrier_eV": 0.42, "hole_barrier_eV": 0.94, "interface_energy_J_per_m2": 0.97, "k_mesh": [4, 4, 1], "largest_force_eV_per_angstrom": 0.07, "relaxation_settled": true, "thickest_mixed_layer_angstrom": 1.5, "contact_atoms": 83, "contact_atoms_over_3.6_angstrom_from_the_semiconductors": 53, "structure_from_the_learned_potential": {"lattice_angstrom": [[4.156, 5.901, 0.0], [-8.311, 5.901, 0.0], [1.167, 1.976, 40.854]], "species": ["Ni", "Ni", "V", "Ni", "Ni", "Ga", "V", "V", "Ga", "Ni", "Ga", "Ni", "Ni", "Ga", "Ga", "V", "Ni", "Ga", "Ni", "Ni", "Ni", "Ni", "V", "In", "As", "As", "As", "In", "In", "As", "Al", "Al", "As", "Al", "As", "As", "As", "In", "As", "In", "In", "Al", "Al", "Al", "As", "As", "As", "As", "As", "As", "In", "In", "In", "Al", "As", "Al", "As", "Al", "As", "As", "As", "As", "In", "In", "In", "Al", "As", "Al", "As", "Al", "As", "As", "As", "As", "In", "In", "In", "Al", "As", "Al", "As", "Al", "As", "As", "As", "As", "In", "In", "In", "Al", "As", "Al", "Al", "As", "As", "In", "As", "As", "Ni", "In", "As", "In", "V", "Ni", "Ni", "Ni", "Ni", "Ni", "V", "Ga", "Ga", "Ga", "Ni", "Ni", "Ga", "Ni", "Ga", "V", "Ni", "V", "Ni", "Ga", "V", "Ni", "Ni", "V", "V", "V", "Ni", "Ni", "Ni", "Ni", "Ni", "Ni", "Ga", "Ga", "Ga", "V", "V", "V", "Ni", "Ni", "Ni", "Ni", "Ni", "Ni", "Ga", "Ga", "Ga", "V", "V", "V", "Ni", "Ni", "Ni", "Ni", "Ni", "Ni", "Ga", "Ga", "Ga"], "cartesian_positions_angstrom": [[0.991, 6.718, -17.696], [-1.647, 6.025, -17.653], [-3.919, 7.29, -17.543], [-6.067, 8.766, -17.458], [-3.002, 9.717, -17.491], [-0.859, 8.381, -17.514], [3.036, 5.289, -17.454], [-2.391, 3.352, -17.457], [0.241, 4.348, -17.47], [-0.322, 1.823, -17.36], [-6.599, 6.253, -17.297], [-4.495, 4.82, -17.266], [-2.421, 7.78, -15.844], [2.206, 7.196, -15.619], [-2.747, 5.347, -15.604], [-0.301, 6.381, -15.585], [-4.071, 11.696, -15.493], [-4.526, 9.133, -15.564], [-4.865, 6.613, -15.475], [1.689, 4.719, -15.473], [-0.884, 3.612, -15.419], [-3.84, 3.054, -15.326], [-1.956, 10.33, -15.274], [1.298, 2.092, -14.626], [0.055, 4.969, -13.672], [-4.376, 4.983, -13.634], [-3.679, 10.458, -13.54], [-1.497, 8.101, -13.556], [-2.163, 2.954, -13.327], [-6.274, 7.459, -11.734], [-4.003, 11.818, -11.414], [-4.28, 6.04, -11.375], [2.126, 7.167, -11.366], [0.028, 5.817, -11.296], [-2.048, 7.173, -11.259], [-4.163, 10.458, -9.366], [-4.158, 4.586, -9.376], [-6.206, 8.788, -9.46], [0.033, 4.475, -9.282], [-2.092, 2.953, -9.324], [-2.074, 8.91, -9.28], [-4.147, 11.801, -7.272], [-4.161, 5.906, -7.262], [0.003, 5.899, -7.249], [-6.226, 7.258, -7.313], [2.075, 7.243, -7.268], [-2.074, 7.242, -7.266], [-4.156, 4.554, -5.194], [-4.156, 10.455, -5.194], [0.0, 4.554, -5.194], [-2.078, 8.852, -5.194], [2.078, 2.951, -5.194], [-2.078, 2.951, -5.194], [-4.156, 5.901, -3.117], [-2.078, 7.249, -3.117], [4.156, 5.901, -3.117], [-6.233, 7.249, -3.117], [0.0, 5.901, -3.117], [2.078, 7.249, -3.117], [-4.156, 4.554, -1.039], [-4.156, 10.455, -1.039], [0.0, 4.554, -1.039], [-2.078, 8.852, -1.039], [2.078, 2.951, -1.039], [-2.078, 2.951, -1.039], [-4.156, 5.901, 1.039], [-2.078, 7.249, 1.039], [4.156, 5.901, 1.039], [-6.233, 7.249, 1.039], [0.0, 5.901, 1.039], [2.078, 7.249, 1.039], [-4.156, 4.554, 3.117], [-4.156, 10.455, 3.117], [0.0, 4.554, 3.117], [-2.078, 8.852, 3.117], [-6.233, 8.852, 3.117], [-2.078, 2.951, 3.117], [-4.156, 5.901, 5.194], [-2.078, 7.249, 5.194], [4.156, 5.901, 5.194], [-6.233, 7.249, 5.194], [0.0, 5.901, 5.194], [2.078, 7.249, 5.194], [-4.166, 4.484, 7.234], [-4.163, 10.452, 7.271], [0.001, 4.609, 7.328], [-6.257, 8.908, 7.218], [-2.058, 2.967, 7.264], [-2.107, 8.819, 7.279], [4.042, 6.064, 9.201], [-6.192, 7.156, 9.184], [-4.139, 5.788, 9.282], [0.153, 6.007, 9.399], [-2.072, 7.174, 9.356], [2.129, 7.545, 9.545], [-2.448, 8.824, 11.34], [-4.578, 10.94, 11.474], [0.248, 4.334, 11.433], [1.608, 6.199, 11.41], [-5.802, 8.117, 11.503], [-4.257, 4.934, 11.664], [0.934, 8.131, 12.913], [2.074, 4.377, 13.224], [-1.247, 9.614, 13.435], [-0.082, 5.698, 13.423], [-2.696, 4.762, 13.532], [3.179, 6.646, 13.417], [-4.045, 8.765, 13.484], [-4.721, 6.361, 13.542], [-3.068, 11.254, 13.564], [-0.581, 3.256, 13.631], [-2.114, 7.168, 13.645], [-6.786, 7.77, 13.795], [-4.726, 10.68, 15.244], [1.558, 6.259, 15.298], [-0.457, 7.708, 15.331], [-4.171, 4.3, 15.489], [-1.286, 5.289, 15.437], [0.98, 3.847, 15.444], [-2.648, 9.241, 15.465], [-2.134, 2.867, 15.488], [-5.304, 8.313, 15.579], [0.042, 1.365, 15.506], [-6.078, 5.942, 15.632], [-3.448, 6.645, 15.622], [2.254, 4.369, 17.434], [0.723, 8.299, 17.447], [-4.768, 6.32, 17.581], [-3.907, 8.741, 17.543], [2.763, 6.912, 17.431], [-2.696, 4.836, 17.417], [-1.421, 9.804, 17.522], [-6.864, 7.822, 17.462], [0.222, 5.811, 17.319], [-0.577, 3.403, 17.331], [-1.88, 7.286, 17.36], [-3.475, 11.248, 17.437], [-1.223, 5.363, 19.332], [-2.723, 9.291, 19.548], [0.085, 1.408, 19.434], [0.82, 3.843, 19.324], [-0.714, 7.824, 19.448], [-6.221, 5.792, 19.47], [-4.789, 10.762, 19.507], [-1.89, 2.946, 19.345], [-3.244, 6.821, 19.392], [-4.053, 4.378, 19.418], [-5.448, 8.27, 19.433], [1.448, 6.342, 19.409], [-4.702, 6.368, 21.384], [2.078, 4.389, 21.449], [0.812, 8.338, 21.249], [-2.539, 4.881, 21.311], [-4.259, 8.869, 21.473], [2.84, 6.836, 21.388], [-0.025, 5.954, 21.378], [-1.234, 9.866, 21.443], [-6.769, 7.787, 21.488], [-3.4, 11.273, 21.492], [-0.497, 3.405, 21.375], [-2.08, 7.364, 21.48]]}, "structure_relaxed_in_r2scan": {"lattice_angstrom": [[4.156, 5.901, 0.0], [-8.311, 5.901, 0.0], [1.142, 1.952, 40.873]], "species": ["Ni", "Ni", "V", "Ni", "Ni", "Ga", "V", "V", "Ga", "Ni", "Ga", "Ni", "Ni", "Ga", "Ga", "V", "Ni", "Ga", "Ni", "Ni", "Ni", "Ni", "V", "In", "As", "As", "As", "In", "In", "As", "Al", "Al", "As", "Al", "As", "As", "As", "In", "As", "In", "In", "Al", "Al", "Al", "As", "As", "As", "As", "As", "As", "In", "In", "In", "Al", "As", "Al", "As", "Al", "As", "As", "As", "As", "In", "In", "In", "Al", "As", "Al", "As", "Al", "As", "As", "As", "As", "In", "In", "In", "Al", "As", "Al", "As", "Al", "As", "As", "As", "As", "In", "In", "In", "Al", "As", "Al", "Al", "As", "As", "In", "As", "As", "Ni", "In", "As", "In", "V", "Ni", "Ni", "Ni", "Ni", "Ni", "V", "Ga", "Ga", "Ga", "Ni", "Ni", "Ga", "Ni", "Ga", "V", "Ni", "V", "Ni", "Ga", "V", "Ni", "Ni", "V", "V", "V", "Ni", "Ni", "Ni", "Ni", "Ni", "Ni", "Ga", "Ga", "Ga", "V", "V", "V", "Ni", "Ni", "Ni", "Ni", "Ni", "Ni", "Ga", "Ga", "Ga", "V", "V", "V", "Ni", "Ni", "Ni", "Ni", "Ni", "Ni", "Ga", "Ga", "Ga"], "cartesian_positions_angstrom": [[1.064, 6.744, -17.691], [-1.68, 6.046, -17.7], [-3.909, 7.327, -17.54], [-6.037, 8.821, -17.508], [-2.978, 9.723, -17.459], [-0.862, 8.37, -17.596], [3.05, 5.314, -17.46], [-2.385, 3.364, -17.454], [0.249, 4.381, -17.513], [-0.35, 1.813, -17.395], [-6.579, 6.276, -17.298], [-4.486, 4.798, -17.245], [-2.351, 7.785, -15.841], [2.239, 7.202, -15.597], [-2.74, 5.31, -15.62], [-0.305, 6.383, -15.606], [-4.055, 11.629, -15.488], [-4.506, 9.113, -15.56], [-4.794, 6.596, -15.468], [1.717, 4.733, -15.495], [-0.835, 3.624, -15.448], [-4.001, 2.88, -15.37], [-1.888, 10.394, -15.287], [1.287, 2.076, -14.735], [0.09, 4.921, -13.692], [-4.269, 4.943, -13.577], [-3.692, 10.408, -13.512], [-1.671, 8.193, -13.496], [-2.201, 3.032, -13.365], [-6.283, 7.486, -11.735], [-4.014, 11.847, -11.431], [-4.323, 6.045, -11.368], [2.108, 7.194, -11.404], [0.043, 5.817, -11.349], [-2.064, 7.127, -11.23], [-4.17, 10.468, -9.369], [-4.16, 4.581, -9.363], [-6.215, 8.792, -9.469], [0.031, 4.49, -9.297], [-2.085, 2.946, -9.352], [-2.081, 8.907, -9.292], [-4.146, 11.805, -7.282], [-4.163, 5.906, -7.268], [0.004, 5.902, -7.265], [-6.226, 7.267, -7.307], [2.077, 7.253, -7.27], [-2.076, 7.249, -7.262], [-4.156, 4.554, -5.194], [-4.156, 10.455, -5.194], [0.0, 4.554, -5.194], [-2.078, 8.852, -5.194], [2.078, 2.951, -5.194], [-2.078, 2.951, -5.194], [-4.156, 5.901, -3.117], [-2.078, 7.249, -3.117], [4.156, 5.901, -3.117], [-6.233, 7.249, -3.117], [0.0, 5.901, -3.117], [2.078, 7.249, -3.117], [-4.156, 4.554, -1.039], [-4.156, 10.455, -1.039], [0.0, 4.554, -1.039], [-2.078, 8.852, -1.039], [2.078, 2.951, -1.039], [-2.078, 2.951, -1.039], [-4.156, 5.901, 1.039], [-2.078, 7.249, 1.039], [4.156, 5.901, 1.039], [-6.233, 7.249, 1.039], [0.0, 5.901, 1.039], [2.078, 7.249, 1.039], [-4.156, 4.554, 3.117], [-4.156, 10.455, 3.117], [0.0, 4.554, 3.117], [-2.078, 8.852, 3.117], [-6.233, 8.852, 3.117], [-2.078, 2.951, 3.117], [-4.156, 5.901, 5.194], [-2.078, 7.249, 5.194], [4.156, 5.901, 5.194], [-6.233, 7.249, 5.194], [0.0, 5.901, 5.194], [2.078, 7.249, 5.194], [-4.181, 4.497, 7.231], [-4.183, 10.457, 7.269], [-0.015, 4.614, 7.317], [-6.273, 8.9, 7.234], [-2.081, 2.968, 7.268], [-2.12, 8.82, 7.292], [3.963, 6.068, 9.225], [-6.23, 7.106, 9.16], [-4.142, 5.782, 9.315], [0.164, 6.023, 9.393], [-2.086, 7.176, 9.354], [2.101, 7.603, 9.55], [-2.424, 8.874, 11.321], [-4.493, 10.855, 11.458], [0.225, 4.322, 11.39], [1.658, 6.152, 11.381], [-5.983, 8.153, 11.456], [-4.25, 4.852, 11.656], [0.97, 8.085, 12.92], [2.096, 4.418, 13.24], [-1.209, 9.57, 13.437], [-0.06, 5.651, 13.414], [-2.697, 4.772, 13.542], [3.25, 6.616, 13.404], [-4.162, 8.691, 13.408], [-4.731, 6.332, 13.537], [-3.044, 11.203, 13.561], [-0.572, 3.219, 13.603], [-2.096, 7.165, 13.584], [-6.74, 7.75, 13.795], [-4.705, 10.645, 15.214], [1.591, 6.253, 15.272], [-0.466, 7.675, 15.318], [-4.184, 4.29, 15.502], [-1.275, 5.28, 15.415], [0.994, 3.825, 15.408], [-2.64, 9.222, 15.422], [-2.113, 2.89, 15.53], [-5.279, 8.29, 15.577], [0.044, 1.372, 15.498], [-6.115, 5.953, 15.665], [-3.392, 6.607, 15.564], [2.227, 4.38, 17.415], [0.704, 8.308, 17.446], [-4.75, 6.305, 17.539], [-3.903, 8.729, 17.528], [2.709, 6.943, 17.428], [-2.683, 4.83, 17.415], [-1.494, 9.839, 17.502], [-6.824, 7.841, 17.473], [0.235, 5.861, 17.276], [-0.536, 3.423, 17.341], [-1.88, 7.291, 17.357], [-3.522, 11.268, 17.445], [-1.21, 5.35, 19.314], [-2.744, 9.279, 19.54], [0.08, 1.405, 19.41], [0.89, 3.761, 19.348], [-0.726, 7.799, 19.473], [-6.181, 5.748, 19.461], [-4.827, 10.757, 19.522], [-1.913, 2.932, 19.319], [-3.233, 6.757, 19.374], [-4.06, 4.35, 19.4], [-5.404, 8.232, 19.439], [1.416, 6.33, 19.42], [-4.736, 6.384, 21.405], [2.062, 4.423, 21.45], [0.809, 8.343, 21.28], [-2.547, 4.922, 21.288], [-4.313, 8.924, 21.507], [2.853, 6.863, 21.368], [-0.121, 6.023, 21.395], [-1.263, 9.881, 21.4], [-6.786, 7.867, 21.489], [-3.381, 11.312, 21.482], [-0.519, 3.442, 21.347], [-2.168, 7.402, 21.484]]}}], "notes_on_the_results": {"notes": ["in cells 2 and 3 the two interfaces together are rich in the semiconductor's anions, as the search could choose among a face's endings and add atoms; a real contact with fewer to draw on could have another barrier", "in 1 of its 4 cells the two crystals have mixed, so the interface isn't abrupt: the barrier there is that of the mixed layer found, and not of the contact's own crystal and face, and the interface energy includes the heat of that reaction, as far as this thin cell and short search let it go", "the search could add or remove atoms at the chemical potentials given, as if from a reservoir, and the interface energy includes what that gained; had the two crystals been their only source, with pure elements left over or the alloy's proportions shifted, the same cells would give 1.18 J/m², or less if those elements reacted in turn"]}, "run_times": ["structure search with the learned potential PET-MAD, 4 runs (103 to 215 atoms): 558 to 1,100 s each on 16 vCPUs (AMD EPYC, Intel Xeon).", "r²SCAN relaxation in our DFT code, 2 runs (205 to 215 atoms): 637 to 758 s each on 60 vCPUs (AMD EPYC, Intel Xeon).", "r²SCAN single point in our DFT code (215 atoms): 508 s on 60 vCPUs (AMD EPYC).", "r²SCAN relaxation in our DFT code, 2 runs (103 to 161 atoms): 447 to 471 s each on 16 vCPUs (Intel Xeon).", "r²SCAN single point in our DFT code (103 atoms): 178 s on 16 vCPUs (AMD EPYC).", "r²SCAN single point in our DFT code, 2 runs (161 to 205 atoms): 240 to 338 s each on 60 vCPUs (AMD EPYC, Intel Xeon)."]}